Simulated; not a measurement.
{"formula": "CeOF", "space_group": "R-3m", "property": "band gap", "method": {"name": "HSE06, without phonons or spin–orbit coupling", "program": "dft", "known_error": "We have no test on such magnets, and in our tests on 44 magnetic insulators of 3d metals HSE06 missed the measured gap by 0.7 eV on average."}, "notes": ["The least direct gap is taken within one spin.", "HSE06's band edges were sought on its k-mesh, at points where the ground state's bands lie at or near their edges, and where its own levels pointed to a narrower gap. So a place that symmetry doesn't fix is usually taken from those bands, and is only rough.", "Coordinates of k are in the reciprocal axes of the conventional cell.", "The remaining notes are on the crystal's structure and ground state.", "r²SCAN+U can choose the wrong magnetic order, or give one to a crystal that really has none."], "caution": "The crystal's structure or ground state is in some doubt; see the notes after the results.", "structure": {"cell": {"a": 4.001, "c": 20.091}, "sites": [["Ce", "6c", 0, 0, 0.2416], ["O", "6c", 0, 0, 0.1227], ["F", "6c", 0, 0, 0.3704]], "relaxed_in": "r²SCAN+U (U = 1 eV on Ce)", "starting_structure": "a calculated one from the Open Quantum Materials Database"}, "values": {"band_gap_eV": 3.41, "gap_type": "indirect", "valence_top_at": "Γ", "conduction_bottom_at": "near k = (0.33, 0.33, 0)", "least_direct_gap_eV": 3.6, "least_direct_gap_at": "near k = (0.33, 0.33, 0)", "sizes_of_the_largest_moments_within_atomic_spheres_μB": {"Ce": 0.94}}, "ground_state": {"method": "r²SCAN+U", "program": "dft", "energy_above_hull_meV_per_atom": 0, "band_gap_eV": 1.44, "magnetic_order": "ferromagnetic", "kind_of_order_is_decided_in_this_method": false}, "notes_on_the_results": {"notes": ["Both edges belong to the majority spin.", "The remaining notes are on the crystal's structure and ground state.", "The magnetic order is undecided, since the lowest states are too close to rank with confidence.", "An order of the f orbitals strains the crystal by up to 0.4% and shifts atoms by up to 0.01 Å, which is averaged out in the structure that is given."]}, "run_times": {"this_property": ["HSE06 single point with band energies, with its SCF unconverged, 2 runs (6 atoms, 81 k-points, bands at 7 k-points, spin-polarised): 42 to 55 s each on 16 vCPUs (Intel Xeon).", "PBEsol+U single point, 2 runs (6 atoms, 30 k-points, spin-polarised): 10 to 76 s each on 4 vCPUs (Intel Xeon).", "PBEsol+U search for the lowest filling of the orbitals (6 atoms, 30 k-points, spin-polarised, light settings): 33 s on 4 vCPUs (Intel Xeon).", "HSE06 single point with band energies (6 atoms, 81 k-points, bands at 7 k-points, spin-polarised): 5.0 min on 16 vCPUs (Intel Xeon).", "Together these used 1.9 vCPU-hours."]}}